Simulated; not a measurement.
{"formula": "Ca3Ag2Sn4", "space_group": "C2/m", "property": "relaxed structure and formation energy", "method": {"name": "r²SCAN", "program": "dft", "known_error": "On alloys and other crystals with few anions or none in our tests, it missed measured formation enthalpies by 0.05 eV per atom and volumes by 1.5% on average. Its competing phases and elements may have used any of our builds. Put on one zero, their energies agreed within 0.13 meV per atom in nine of ten, but about one magnetic run in fifty ended in another state."}, "notes": ["A learned potential took the relaxation's first steps, and DFT finished it. No distortion of lower symmetry was looked for, except any that an order of spins or orbitals brings, so the crystal may be unstable against one.", "The values with spin–orbit coupling rest on a further run, with no atom moved. All the others leave it out.", "The hull is built from a list of measured and predicted phases of these elements, in the same method. Most of those were relaxed by a learned potential and then loosely by DFT, which in a few left the potential's cell as it was.", "In our tests the cohesive energies of 22 transition metals missed by 0.4 eV per atom on average, and a compound carries its elements' errors in proportion.", "The states at the Fermi level are averaged over about 0.1 eV.", "A label such as Ca1 counts that element's sites, in the structure's order.", "The formation energy is relative to fcc Ca, fcc Ag and grey Sn.", "Our list of phases has no other structure of this formula, so none was compared.", "r²SCAN puts grey tin, the reference for Sn, about 0.1 eV per atom too far below white tin, the metal (against the real difference in Mehl et al., arXiv:2010.07168). So a metal's formation energy can be about 0.1 eV too high for each Sn atom, as our fit to measured intermetallics also finds, with a wide scatter. That changes its energy above the hull only where elemental Sn is a competing phase."], "values": {"formation_energy_eV_per_atom": -0.527, "energy_above_hull_meV_per_atom": 33, "cohesive_energy_eV_per_atom": 3.31, "band_gap_eV": 0.0, "states_at_fermi_level_per_eV_per_atom": 0.37, "unenhanced_sommerfeld_coefficient_mJ_per_K2_per_mol_of_atoms": 0.87, "density_g_per_cm3": 5.65, "volume_Å3_per_atom": 26.48, "magnetic_order": "none", "formation_energy_with_spin_orbit_eV_per_atom": -0.528, "band_gap_with_spin_orbit_eV": 0.0, "states_at_fermi_level_with_spin_orbit_per_eV_per_atom": 0.37, "dimensions_of_bonding": 3, "is_polar": false, "nearest_neighbours_Å": {"Ag–Sn": 2.78, "Ca–Ag": 3.15, "Ca–Sn": 3.26}, "neighbours": {"Ca1": "8 Sn (4 at 3.30, 2 at 3.41 and 2 at 3.72 Å)", "Ca2": "4 Ag (1 at 3.15, 2 at 3.28 and 1 at 3.79 Å) and 7 Sn at 3.26 to 3.51 Å [1 more Sn at 3.85 Å]", "Ag": "4 Sn (2 at 2.78, 1 at 2.82 and 1 at 2.87 Å), 2 Ag at 3.09 Å and 4 Ca (1 at 3.15, 2 at 3.28 and 1 at 3.79 Å)", "Sn1": "3 Ag (2 at 2.78 and 1 at 2.87 Å), 1 Sn at 2.93 Å and 5 Ca (2 at 3.26, 1 at 3.41 and 2 at 3.51 Å) [1 more Ca at 3.85 Å]", "Sn2": "1 Ag at 2.82 Å, 2 Sn at 2.97 Å and 6 Ca at 3.27 to 3.72 Å"}, "shortest_distances_of_other_pairs_Å": {"Ca–Ca": 3.99}, "lowest_mixture_of_other_formulas": [{"formula": "CaAgSn", "space_group": "Imm2", "share_of_atoms": 0.667, "formation_energy_eV_per_atom": -0.566, "structure_is_by_analogy": true}, {"formula": "CaSn2", "space_group": "R-3m", "share_of_atoms": 0.333, "formation_energy_eV_per_atom": -0.548, "structure_is_by_analogy": true}], "energy_above_that_mixture_meV_per_atom": 33}, "structure": {"cell": {"a": 11.88, "b": 4.617, "c": 8.961, "beta": 104.17}, "sites": [["Ca", "2a", 0, 0, 0], ["Ca", "4i", 0.3762, 0, 0.304], ["Ag", "4i", 0.2951, 0, 0.6134], ["Sn", "4i", 0.0749, 0, 0.3921], ["Sn", "4i", 0.2951, 0, 0.9285]], "relaxed_in": "r²SCAN", "before_relaxation": {"source": "a calculated one from the Alexandria database", "space_group": "C2/m", "cell": {"a": 11.8, "b": 4.69, "c": 9.006, "beta": 104.22}, "sites": [["Ca", "2a", 0, 0, 0], ["Ca", "4i", 0.3756, 0, 0.3039], ["Ag", "4i", 0.2962, 0, 0.6149], ["Sn", "4i", 0.074, 0, 0.3895], ["Sn", "4i", 0.2966, 0, 0.9294]]}}, "notes_on_the_results": {"notes": ["The relaxed crystal is itself among the listed phases, one from Alexandria.", "No moments survive from a start with parallel spins."]}, "run_times": {"relaxation_and_ground_state": ["The learned potential PET-MAD, first guess at the structure, which DFT may not use (9 atoms): 12 s on 4 vCPUs (AMD EPYC).", "r²SCAN single point, 2 runs (9 atoms): 14 s (162 k-points, light settings) and 20 s (50 k-points, spin-polarised) on 4 vCPUs (AMD EPYC).", "r²SCAN single point, 2 runs (9 atoms): 11 s (162 k-points, spin-polarised, light settings) and 14 s (450 k-points) on 16 vCPUs (AMD EPYC).", "r²SCAN relaxation (9 atoms, 192 k-points, 5 steps): 15 s on 16 vCPUs (AMD EPYC).", "r²SCAN single point with band energies (9 atoms, 200 k-points, bands at 282 k-points): 20 s on 16 vCPUs (AMD EPYC).", "r²SCAN single point with density of states (9 atoms, 100 k-points, 800-point k-mesh for the density of states): 19 s on 16 vCPUs (AMD EPYC).", "r²SCAN+SOC single point with density of states (9 atoms, 100 k-points, 800-point k-mesh for the density of states): 49 s on 16 vCPUs (AMD EPYC).", "Together these used 37 vCPU-minutes."]}}